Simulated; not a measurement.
{"formula": "WCr2B4", "space_group": "Immm", "property": "magnetocrystalline anisotropy and orbital moments", "method": {"name": "r²SCAN with spin–orbit coupling, in the projected form, by second variation, summed by tetrahedra", "program": "dft", "known_error": "On 20 ferromagnetic metals in our tests, given their measured structures and orders, it had the measured easy direction for 16 and the anisotropy constant within a factor of two for 10, but another order can reverse its sign. r²SCAN has no unique form for spins that can tilt. On 60 random magnets with small cells, in the DFT code but with smearing, older PAW data and coarser k-meshes, the spin–orbit part in its multicollinear form, which we trust less, differed from the projected form's by a median of 21%, and had the other sign for 6. In the projected form, second variation came within 10% of self-consistent runs for 56 of the 58 of those that had both."}, "notes": ["In the calculated order, spins are opposed in half of the Cr–Cr pairs at 2.74 Å and in all at 2.97 Å. The real crystal's pattern can be another.", "With so heavy an element, second variation can be a third off a self-consistent result.", "The anisotropy is for 0 K, and includes the dipolar energy. We haven't tested the orbital moments against measurements.", "The remaining notes are on the crystal's structure and ground state.", "r²SCAN puts the magnetic metals Cr, Fe and Co too low in energy beside many of their compounds, so one that has been made can seem unstable, most of all where that element is among its competing phases.", "r²SCAN can give a metal moments that are too large, or that the real one lacks, and can choose the wrong order."], "values": {"anisotropy_constant_MJ_per_m3": 1.34, "anisotropy_energy_meV_per_magnetic_atom": 0.25, "easy_axis": "b", "hard_axis": "[1 0 0.07]", "direction_is_clear_of_the_k_point_error": true, "orbital_moments_μB": {"spins along b": {"W": -0.007, "Cr": 0.023}, "spins along [1 0 −0.80]": {"W": -0.003, "Cr": 0.017}}}, "structure": {"cell": {"a": 2.975, "b": 3.15, "c": 13.035}, "sites": [["W", "2a", 0, 0, 0], ["Cr", "4j", 0.5, 0, 0.1856], ["B", "4i", 0, 0, 0.4292], ["B", "4j", 0.5, 0, 0.3555]], "relaxed_in": "r²SCAN", "starting_structure": "a calculated one from the Alexandria database"}, "ground_state": {"method": "r²SCAN", "program": "dft", "energy_above_hull_meV_per_atom": 41, "magnetic_order": "antiferromagnetic"}, "notes_on_the_results": {"notes": ["Spin–orbit coupling is added to the collinear state by second variation. In r²SCAN the spin moments within atomic spheres are W ±0.04, Cr ±1.69 μB.", "The easiest direction is b. Spins along [1 0 −0.80] cost 0.255 meV per magnetic atom more, and along [1 0 0.07], the hardest, 0.626. The barrier between the first two is K = 1.34 MJ/m³, to within about 0.05 from the k-points and how they are summed. The order has less symmetry than the crystal, and this is for the domain whose spins are reversed by the shortest step along [1 1 −1] and kept by that along [111].", "In meV per magnetic atom, the energy along [1 0 −0.80] less that along b is made of +0.263 from spin–orbit coupling in second variation with smearing, −0.014 from removing the smearing and +0.006 from the dipolar fields between the atoms (without a sample's shape). Half the change in each element's spin–orbit energy is W +0.310, Cr −0.033, B +0.000. That splits what two elements cause together equally between them, and would add up to the first part if second order were exact.", "Orbital moments are means over a site's atoms, projected on orthogonalised (Löwdin) atomic orbitals, in second variation, and positive where parallel to the atom's spin.", "The dipolar part is summed over the spin density of the run without spin–orbit coupling. It leaves out each atom's field on itself, taking an atom to be all the points that lie nearest to it. With touching spheres as the atoms, it would be +0.005 meV per magnetic atom, in place of +0.006.", "In its projected form, r²SCAN sees the spin density only along the direction that is being tested, so a tilt of the spins away from that direction has no exchange field.", "The finest k-mesh has 3,072 points. The directions' energies are summed on it by tetrahedra, which have no smearing but converge more slowly with the k-mesh. The density, the spin and orbital moments and the elements' shares have a Gaussian smearing of 0.1 eV. The PAW data and the cutoff, of 528 eV, are the defaults of the DFT code."]}, "run_times": {"this_property": ["r²SCAN single point (14 atoms, 384 k-points, spin-polarised): 37 s on 4 vCPUs (Intel Xeon).", "NumPy and SciPy, dipolar sum over the spin density: 8 s on 4 vCPUs (Intel Xeon).", "r²SCAN single point with force-theorem magnetic anisotropy, continued from the converged state (14 atoms, 384 k-points, 3,072-point k-mesh for the non-self-consistent bands, spin-polarised): 12 min on 4 vCPUs (Intel Xeon).", "Together these used 53 vCPU-minutes."]}}